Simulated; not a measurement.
{"formula": "Ba4In2Te2Se5", "space_group": "P4/mbm", "property": "point defect", "of": {"defect": "K on Ba's site", "site": ["Ba", "4e", 0, 0, 0.2867]}, "method": {"name": "HSE06 supercell at one k-point, with the atoms held where r²SCAN+rVV10 left them after a search in PBEsol, and corrected for its size", "program": "VASP 6.6.1, with our DFT code for the band gap and the permittivities, and pydefect 0.10.1 for the correction", "known_error": "Only two deep acceptors' levels were checked, which were 0.06 and 0.13 eV deeper than measured; it binds localised holes less deeply than our study in r²SCAN, by up to 2 eV in the widest gaps."}, "notes": ["Only the nearest neighbours are listed, so longer bonds may be left out.", "The remaining notes are on the crystal's structure and ground state.", "The gap in r²SCAN+rVV10 is typically 20 to 30% too narrow, by our tests.", "With spin–orbit coupling a gap in r²SCAN+rVV10 is usually too narrow, so it needn't be nearer the real one than the gap without."], "caution": "Some of these results are doubtful; see the notes after them.", "structure": {"cell": {"a": 8.605, "c": 11.338}, "sites": [["Ba", "4e", 0, 0, 0.2867], ["Ba", "4g", 0.155, 0.655, 0], ["In", "4f", 0, 0.5, 0.345], ["Te", "4h", 0.1815, 0.6815, 0.5], ["Se", "2a", 0, 0, 0], ["Se", "8k", 0.3408, 0.8408, 0.1977]], "relaxed_in": "r²SCAN+rVV10", "starting_structure": "a calculated one from the Materials Project"}, "values": {"host_band_gap_eV": 2.67, "stable_charges": [0, -1], "further_charges_may_be_stable": true, "transition_levels": [{"charges": "0/-1", "above_valence_band_eV": null, "below_conduction_band_eV": null}]}, "ground_state": {"method": "r²SCAN+rVV10", "program": "our DFT code", "energy_above_hull_meV_per_atom": 0, "magnetic_order": "none"}, "notes_on_the_results": {"notes": ["Charges from +1 to −1 were calculated, in a supercell of 52 atoms whose images lie 12.2 Å apart. There, at one mean-value k-point, away from Γ, VASP relaxed ten defect structures with PBEsol, and then, with r²SCAN+rVV10, the best at each charge that the defect held. A relaxation stops, often at its first step in the second functional, once it is predicted to gain under 4 meV more in the first or 8 meV in the second, and that gain is counted. One that runs out of steps may have up to 50 meV left. The size correction (after Kumagai and Oba) uses a static permittivity of 13.3 to 14.2 by axis. Of two sites it is on the one that is lowest at a charge of −1, by 0.05 eV in PBEsol. Its other charges were started only there, and on another site its levels may differ.", "VASP then ran HSE06 on two of the defect's structures and on the perfect cell, with the atoms held. Those are the states that were stable in r²SCAN or might become so, and the hybrid hasn't tested any other charge. The valence-band top is the perfect cell's highest level, moved by r²SCAN's step from its k-point to the true top, and the gap of 2.7 eV is HSE06's by our DFT code. These values leave out spin–orbit coupling, which narrows the ground state's gap by 0.14 eV.", "As the Fermi level rises through the gap, the defect's charge goes from 0 to −1. (0/−1) isn't settled: at a charge of 0, the study in r²SCAN, with self-interaction taken out, traps its hole, and the hybrid binds it less than that study does, and by under 0.6 eV if at all, on a structure from that study. It isn't known whether the defect can turn positive.", "Counting from the valence-band top, the study from r²SCAN+rVV10's energies, in the same gap, has (0/−1) at 0.49 eV. That study's energy at a charge of 0 isn't plain r²SCAN's, whose self-interaction tends to spread a carrier. The trapped hole's energy is taken from its orbital, as calculated in the same structure without that carrier.", "At a charge of −1, it has 5 Se at 3.34 to 3.49 Å and 4 Te at 4.00 to 4.03 Å, where Ba had 5 Se at 3.25 to 3.39 Å and 4 Te at 3.97 Å.", "With self-interaction taken out, the study in r²SCAN traps a hole 0.49 eV from the valence-band top, at a charge of 0. Methods can differ by half an eV or more on such a carrier, even on one structure.", "These further numbers aren't settled. A state at a charge of 0 isn't counted, since a carrier is bound less than in r²SCAN with its self-interaction taken out. If it is counted, then by HSE06's own states, at 0 and −1, (0/−1) lies 0.23 eV above the valence-band top.", "No starting structure put a second hole into the first one's distortion, so a state with two may lie lower than any here, which would deepen its level or add one.", "HSE06 often makes so wide a gap too narrow, by a few tenths of an eV or, in the widest, by over 2 eV, so levels may lie further from one edge or both than is given, and one just inside the true gap may be missed.", "The remaining notes are on the crystal's structure and ground state.", "The ground state's band edges weren't searched for again with spin–orbit coupling, so its gap with that may be too wide."]}, "run_times": {"this_property": ["Our DFT code, r²SCAN single point, 2 runs (26 atoms): 15 s (18 k-points) and 37 s (54 k-points) on 4 vCPUs (Intel Xeon 6975P-C).", "Our DFT code, r²SCAN single point with band energies, 3 runs (26 atoms, 18 k-points): from 27 s (bands at 4 k-points) to 97 s (bands at 16 k-points) on 4 vCPUs, summing to 2.8 min.", "Our DFT code, r²SCAN single point with band energies (26 atoms, 18 k-points, bands at 25 k-points): 4 s on one H100 GPU.", "Our DFT code, HSE06 single point with band energies (26 atoms, 18 k-points, bands at 3 k-points): 3.9 min on 32 vCPUs (AMD EPYC).", "Our DFT code, r²SCAN single point with band energies (26 atoms, 32 k-points, bands at 4 k-points): 33 s on 4 vCPUs (Intel Xeon 6975P-C).", "Our DFT code, r²SCAN DFPT Γ-point phonons, permittivity and Born charges with their ground state (26 atoms, 36 k-points, further k-points of its own for the field's response): 2.1 min on 16 vCPUs (AMD EPYC).", "pydefect, finite-size charge corrections, 19 runs: 2 to 3 s each on 4 vCPUs, summing to 39 s.", "Its runs, timed or not, include those on the perfect crystal, and the semilocal search for the defect's structures."]}}